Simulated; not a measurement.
{"formula": "CsRbPb2F6", "space_group": "Amm2", "property": "band gap", "method": {"name": "HSE06, without phonons or spin–orbit coupling, but for the values that name the coupling", "program": "dft", "known_error": "In our tests on ten halides of Tl or Pb, HSE06 without spin–orbit coupling missed the measured gap by 0.3 eV on average, either way."}, "notes": ["The change that spin–orbit coupling makes to the gap is from HSE06 made self-consistent with it.", "In our tests on five halides of Tl or Pb, HSE06's gap with the coupling was 0.4 to 1.0 eV narrower than the measured one.", "Coordinates of k are in the reciprocal axes of the conventional cell."], "caution": "The crystal's structure or ground state is in some doubt; see the notes after the results.", "values": {"band_gap_eV": 4.61, "gap_type": "indirect", "valence_top_at": "zone-boundary point k = (0.5, 0, 0)", "conduction_bottom_at": "zone-boundary point k = (0, 0, 1)", "least_direct_gap_eV": 4.81, "least_direct_gap_at": "zone-boundary point k = (0.5, 0, 0)", "band_gap_with_spin_orbit_eV": 4.05, "gap_type_with_spin_orbit": "indirect, but nearly direct", "least_direct_gap_with_spin_orbit_eV": 4.07}, "structure": {"cell": {"a": 4.765, "b": 9.243, "c": 9.927}, "sites": [["Cs", "2a", 0, 0, 0], ["Rb", "2a", 0, 0, 0.436], ["Pb", "4e", 0.5, 0.24, 0.7311], ["F", "2b", 0.5, 0, 0.2087], ["F", "2b", 0.5, 0, 0.8261], ["F", "4d", 0, 0.2375, 0.2581], ["F", "4e", 0.5, 0.198, 0.4499]], "relaxed_in": "r²SCAN", "starting_structure": "a calculated one, made by putting other elements into a structure from the Materials Project or the Crystallography Open Database and relaxing it with the learned potential PET-OMat"}, "ground_state": {"method": "r²SCAN", "program": "dft", "energy_above_hull_meV_per_atom": 16, "band_gap_eV": 3.95, "band_gap_with_spin_orbit_eV": 3.38, "magnetic_order": "none"}, "notes_on_the_results": {"notes": ["The remaining notes are on the crystal's structure and ground state.", "The crystal's relaxation moved far from the starting structure."]}, "run_times": {"this_property": ["HSE06 single point with band energies, 2 runs (10 atoms): 16 s (36 k-points, bands at 4 k-points) and 16 s (16 k-points, bands at 2 k-points) on 16 vCPUs (Intel Xeon).", "HSE06+SOC single point with band energies (10 atoms, 16 k-points, bands at 2 k-points): 90 s on 16 vCPUs (Intel Xeon).", "Together these used 33 vCPU-minutes."]}}